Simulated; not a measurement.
{"material": "amorphous B₀.₈Mg₀.₂O₁.₄ on 4H-SiC", "family": "amorphous insulators on GaN and silicon carbide", "design": {"channel": "4H-SiC", "host": "B", "guest": "Mg", "share": 0.2, "nitrogen": 0}, "what": "one periodic stack of amorphous B₀.₈Mg₀.₂O₁.₄ and 4H-SiC(0001), with two interfaces", "formula": "Mg10B40C120H24O82Si120", "method": "Quenched from the melt with the learned potential PET-MAD, and partly relaxed in r²SCAN with the channel's inner planes held. The barriers use this stack's line-up, HSE06 edges for the channel, and dielectric-dependent PBE0 edges for the vibrating glass. The channel is two mirrored halves, whose backs are capped with hydrogen and face each other across a gap.", "check_against_measurements": {"summary": "Barriers for holes were compared with 18 photoemission values from three groups, mostly of simple oxides on GaN. A change of insulator within one group's values was 0.63 eV off, against 1.03 eV for predicting no change, but among the metal oxides alone it was hardly better than predicting no change. Barriers for electrons failed the same check (1.6 eV off, no better than no change), and oxynitrides, the interface's own dipole and the other properties are unchecked.", "properties": {"barrier for holes": {"bar": "missed, with an error in a change of 0.63 eV, where 0.5 was allowed and predicting no change gives 1.03", "least_change_taken_as_resolved": "0.65 eV"}}, "failed": {"barrier for electrons": "an error in a change of 1.63 eV, against a bar of 0.50 and 1.60 for predicting no change"}}, "caveats": ["The hybrid's gaps of these glasses can miss those of real films by about 2 eV either way. Silica's is 9.9 eV against a measured 8.9 (Afanas'ev and Stesmans, 2000), and MgO's barriers on GaN are 2.3 eV for holes and 0.1 for electrons, against a measured 1.2 and 2.8 (Supardan and colleagues, 2019)."], "caution": "Some of these results are doubtful; see the notes after them.", "quench_ps": 13.8, "barriers_ev": {"electrons": 2.756, "holes": 3.047}, "r2scan_gap_at_one_k_point_ev": 2.852, "largest_force_left_ev_angstrom": 0.178, "structure_from_learned_potential": {"lattice_angstrom": [[9.228, 5.328, 0.0], [-9.228, 5.328, 0.0], [0.0, 0.0, 47.673]], "sites_fractional": [["Si", 0.0025, 0.5075, 0.5727], ["Si", 0.1665, 0.8355, 0.572], ["Si", 0.9995, 0.998, 0.5765], ["Si", 0.1632, 0.3427, 0.5756], ["Si", 0.3246, 0.6648, 0.5757], ["Si", 0.3365, 0.1711, 0.5742], ["Si", 0.4978, 0.505, 0.5753], ["Si", 0.6616, 0.8382, 0.5756], ["Si", 0.4951, 0.0059, 0.5745], ["Si", 0.6699, 0.3376, 0.5749], ["Si", 0.8358, 0.6755, 0.5765], ["Si", 0.8316, 0.175, 0.575], ["C", 0.167, 0.6706, 0.5596], ["C", 0.3317, 0.0044, 0.56], ["C", 0.1657, 0.1714, 0.5643], ["C", 0.3325, 0.5033, 0.5614], ["C", 0.4938, 0.8356, 0.563], ["C", 0.5031, 0.3395, 0.5624], ["C", 0.6671, 0.6723, 0.563], ["C", 0.8332, 0.005, 0.5637], ["C", 0.6642, 0.1693, 0.5613], ["C", 0.8331, 0.5069, 0.5624], ["C", 0.9988, 0.8356, 0.5609], ["C", 0.997, 0.3367, 0.5606], ["Si", 0.1672, 0.6671, 0.5211], ["Si", 0.3333, 0.0007, 0.5213], ["Si", 0.1661, 0.1674, 0.523], ["Si", 0.3331, 0.5006, 0.5222], ["Si", 0.4983, 0.8332, 0.5226], ["Si", 0.5007, 0.3345, 0.5223], ["Si", 0.6669, 0.6677, 0.5227], ["Si", 0.8336, 0.001, 0.5229], ["Si", 0.6662, 0.1671, 0.5219], ["Si", 0.8332, 0.5016, 0.5223], ["Si", 0.9992, 0.8333, 0.5218], ["Si", 0.9995, 0.3336, 0.5217], ["C", 0.1667, 0.5, 0.5089], ["C", 0.3333, 0.8333, 0.5089], ["C", 0.1667, 1.0, 0.5089], ["C", 0.3333, 0.3333, 0.5089], ["C", 0.5, 0.6667, 0.5089], ["C", 0.5, 0.1667, 0.5089], ["C", 0.6667, 0.5, 0.5089], ["C", 0.8333, 0.8333, 0.5089], ["C", 0.6667, 1.0, 0.5089], ["C", 0.8333, 0.3333, 0.5089], ["C", 0.0, 0.6667, 0.5089], ["C", 0.0, 0.1667, 0.5089], ["Si", 0.1667, 0.5, 0.4692], ["Si", 0.3333, 0.8333, 0.4692], ["Si", 0.1667, 1.0, 0.4692], ["Si", 0.3333, 0.3333, 0.4692], ["Si", 0.5, 0.6667, 0.4692], ["Si", 0.5, 0.1667, 0.4692], ["Si", 0.6667, 0.5, 0.4692], ["Si", 0.8333, 0.8333, 0.4692], ["Si", 0.6667, 1.0, 0.4692], ["Si", 0.8333, 0.3333, 0.4692], ["Si", 0.0, 0.6667, 0.4692], ["Si", 0.0, 0.1667, 0.4692], ["C", 0.1667, 0.6667, 0.456], ["C", 0.3333, 0.0, 0.456], ["C", 0.1667, 0.1667, 0.456], ["C", 0.3333, 0.5, 0.456], ["C", 0.5, 0.8333, 0.456], ["C", 0.5, 0.3333, 0.456], ["C", 0.6667, 0.6667, 0.456], ["C", 0.8333, 0.0, 0.456], ["C", 0.6667, 0.1667, 0.456], ["C", 0.8333, 0.5, 0.456], ["C", 0.0, 0.8333, 0.456], ["C", 0.0, 0.3333, 0.456], ["Si", 0.1667, 0.6667, 0.4164], ["Si", 0.3333, 0.0, 0.4164], ["Si", 0.1667, 0.1667, 0.4164], ["Si", 0.3333, 0.5, 0.4164], ["Si", 0.5, 0.8333, 0.4164], ["Si", 0.5, 0.3333, 0.4164], ["Si", 0.6667, 0.6667, 0.4164], ["Si", 0.8333, 0.0, 0.4164], ["Si", 0.6667, 0.1667, 0.4164], ["Si", 0.8333, 0.5, 0.4164], ["Si", 0.0, 0.8333, 0.4164], ["Si", 0.0, 0.3333, 0.4164], ["C", 1.0, 0.5, 0.4033], ["C", 0.1667, 0.8333, 0.4033], ["C", 0.0, 0.0, 0.4033], ["C", 0.1667, 0.3333, 0.4033], ["C", 0.3333, 0.6667, 0.4033], ["C", 0.3333, 0.1667, 0.4033], ["C", 0.5, 0.5, 0.4033], ["C", 0.6667, 0.8333, 0.4033], ["C", 0.5, 1.0, 0.4033], ["C", 0.6667, 0.3333, 0.4033], ["C", 0.8333, 0.6667, 0.4033], ["C", 0.8333, 0.1667, 0.4033], ["Si", 1.0, 0.5, 0.3636], ["Si", 0.1667, 0.8333, 0.3636], ["Si", 0.0, 0.0, 0.3636], ["Si", 0.1667, 0.3333, 0.3636], ["Si", 0.3333, 0.6667, 0.3636], ["Si", 0.3333, 0.1667, 0.3636], ["Si", 0.5, 0.5, 0.3636], ["Si", 0.6667, 0.8333, 0.3636], ["Si", 0.5, 1.0, 0.3636], ["Si", 0.6667, 0.3333, 0.3636], ["Si", 0.8333, 0.6667, 0.3636], ["Si", 0.8333, 0.1667, 0.3636], ["C", 0.1667, 0.6667, 0.3503], ["C", 0.3333, 0.0, 0.3503], ["C", 0.1667, 0.1667, 0.3503], ["C", 0.3333, 0.5, 0.3503], ["C", 0.5, 0.8333, 0.3503], ["C", 0.5, 0.3333, 0.3503], ["C", 0.6667, 0.6667, 0.3503], ["C", 0.8333, 0.0, 0.3503], ["C", 0.6667, 0.1667, 0.3503], ["C", 0.8333, 0.5, 0.3503], ["C", 0.0, 0.8333, 0.3503], ["C", 0.0, 0.3333, 0.3503], ["H", 0.1667, 0.6667, 0.3279], ["H", 0.3333, 0.0, 0.3279], ["H", 0.1667, 0.1667, 0.3279], ["H", 0.3333, 0.5, 0.3279], ["H", 0.5, 0.8333, 0.3279], ["H", 0.5, 0.3333, 0.3279], ["H", 0.6667, 0.6667, 0.3279], ["H", 0.8333, 0.0, 0.3279], ["H", 0.6667, 0.1667, 0.3279], ["H", 0.8333, 0.5, 0.3279], ["H", 0.0, 0.8333, 0.3279], ["H", 0.0, 0.3333, 0.3279], ["Si", 0.9952, 0.4975, 0.9998], ["Si", 0.162, 0.8345, 0.999], ["Si", 0.9982, 0.9925, 0.0011], ["Si", 0.1663, 0.3276, 0.9992], ["Si", 0.3401, 0.6674, 0.0002], ["Si", 0.3281, 0.1691, 0.9982], ["Si", 0.5043, 0.5004, 0.0003], ["Si", 0.6631, 0.8328, 0.003], ["Si", 0.498, 0.9988, 0.9988], ["Si", 0.6714, 0.3335, 0.9998], ["Si", 0.8257, 0.6622, 0.0016], ["Si", 0.833, 0.1629, 0.0007], ["C", 0.1677, 0.6664, 0.0105], ["C", 0.3315, 0.0014, 0.0113], ["C", 0.1628, 0.1622, 0.0137], ["C", 0.3335, 0.4968, 0.0123], ["C", 0.4982, 0.8352, 0.0146], ["C", 0.5009, 0.331, 0.0119], ["C", 0.6639, 0.6667, 0.015], ["C", 0.8338, 0.9974, 0.0137], ["C", 0.6655, 0.1642, 0.0128], ["C", 0.8324, 0.4995, 0.0142], ["C", 0.996, 0.8271, 0.0141], ["C", 0.0008, 0.3327, 0.0125], ["Si", 0.1668, 0.6668, 0.052], ["Si", 0.3331, 0.0007, 0.052], ["Si", 0.1661, 0.1659, 0.0529], ["Si", 0.3334, 0.4993, 0.0525], ["Si", 0.4994, 0.834, 0.0535], ["Si", 0.5, 0.3325, 0.0522], ["Si", 0.666, 0.6665, 0.0537], ["Si", 0.8338, 0.9998, 0.0533], ["Si", 0.6661, 0.166, 0.0526], ["Si", 0.8331, 0.4998, 0.0532], ["Si", 0.9995, 0.8322, 0.0532], ["Si", 0.0003, 0.3333, 0.0525], ["C", 0.1667, 0.5, 0.0659], ["C", 0.3333, 0.8333, 0.0659], ["C", 0.1667, 1.0, 0.0659], ["C", 0.3333, 0.3333, 0.0659], ["C", 0.5, 0.6667, 0.0659], ["C", 0.5, 0.1667, 0.0659], ["C", 0.6667, 0.5, 0.0659], ["C", 0.8333, 0.8333, 0.0659], ["C", 0.6667, 1.0, 0.0659], ["C", 0.8333, 0.3333, 0.0659], ["C", 0.0, 0.6667, 0.0659], ["C", 0.0, 0.1667, 0.0659], ["Si", 0.1667, 0.5, 0.1056], ["Si", 0.3333, 0.8333, 0.1056], ["Si", 0.1667, 1.0, 0.1056], ["Si", 0.3333, 0.3333, 0.1056], ["Si", 0.5, 0.6667, 0.1056], ["Si", 0.5, 0.1667, 0.1056], ["Si", 0.6667, 0.5, 0.1056], ["Si", 0.8333, 0.8333, 0.1056], ["Si", 0.6667, 1.0, 0.1056], ["Si", 0.8333, 0.3333, 0.1056], ["Si", 0.0, 0.6667, 0.1056], ["Si", 0.0, 0.1667, 0.1056], ["C", 0.1667, 0.6667, 0.1189], ["C", 0.3333, 0.0, 0.1189], ["C", 0.1667, 0.1667, 0.1189], ["C", 0.3333, 0.5, 0.1189], ["C", 0.5, 0.8333, 0.1189], ["C", 0.5, 0.3333, 0.1189], ["C", 0.6667, 0.6667, 0.1189], ["C", 0.8333, 0.0, 0.1189], ["C", 0.6667, 0.1667, 0.1189], ["C", 0.8333, 0.5, 0.1189], ["C", 0.0, 0.8333, 0.1189], ["C", 0.0, 0.3333, 0.1189], ["Si", 0.1667, 0.6667, 0.1585], ["Si", 0.3333, 0.0, 0.1585], ["Si", 0.1667, 0.1667, 0.1585], ["Si", 0.3333, 0.5, 0.1585], ["Si", 0.5, 0.8333, 0.1585], ["Si", 0.5, 0.3333, 0.1585], ["Si", 0.6667, 0.6667, 0.1585], ["Si", 0.8333, 0.0, 0.1585], ["Si", 0.6667, 0.1667, 0.1585], ["Si", 0.8333, 0.5, 0.1585], ["Si", 0.0, 0.8333, 0.1585], ["Si", 0.0, 0.3333, 0.1585], ["C", 1.0, 0.5, 0.1715], ["C", 0.1667, 0.8333, 0.1715], ["C", 0.0, 0.0, 0.1715], ["C", 0.1667, 0.3333, 0.1715], ["C", 0.3333, 0.6667, 0.1715], ["C", 0.3333, 0.1667, 0.1715], ["C", 0.5, 0.5, 0.1715], ["C", 0.6667, 0.8333, 0.1715], ["C", 0.5, 1.0, 0.1715], ["C", 0.6667, 0.3333, 0.1715], ["C", 0.8333, 0.6667, 0.1715], ["C", 0.8333, 0.1667, 0.1715], ["Si", 1.0, 0.5, 0.2113], ["Si", 0.1667, 0.8333, 0.2113], ["Si", 0.0, 0.0, 0.2113], ["Si", 0.1667, 0.3333, 0.2113], ["Si", 0.3333, 0.6667, 0.2113], ["Si", 0.3333, 0.1667, 0.2113], ["Si", 0.5, 0.5, 0.2113], ["Si", 0.6667, 0.8333, 0.2113], ["Si", 0.5, 1.0, 0.2113], ["Si", 0.6667, 0.3333, 0.2113], ["Si", 0.8333, 0.6667, 0.2113], ["Si", 0.8333, 0.1667, 0.2113], ["C", 0.1667, 0.6667, 0.2245], ["C", 0.3333, 0.0, 0.2245], ["C", 0.1667, 0.1667, 0.2245], ["C", 0.3333, 0.5, 0.2245], ["C", 0.5, 0.8333, 0.2245], ["C", 0.5, 0.3333, 0.2245], ["C", 0.6667, 0.6667, 0.2245], ["C", 0.8333, 0.0, 0.2245], ["C", 0.6667, 0.1667, 0.2245], ["C", 0.8333, 0.5, 0.2245], ["C", 0.0, 0.8333, 0.2245], ["C", 0.0, 0.3333, 0.2245], ["H", 0.1667, 0.6667, 0.2469], ["H", 0.3333, 0.0, 0.2469], ["H", 0.1667, 0.1667, 0.2469], ["H", 0.3333, 0.5, 0.2469], ["H", 0.5, 0.8333, 0.2469], ["H", 0.5, 0.3333, 0.2469], ["H", 0.6667, 0.6667, 0.2469], ["H", 0.8333, 0.0, 0.2469], ["H", 0.6667, 0.1667, 0.2469], ["H", 0.8333, 0.5, 0.2469], ["H", 0.0, 0.8333, 0.2469], ["H", 0.0, 0.3333, 0.2469], ["O", 0.9939, 0.965, 0.9666], ["O", 0.3606, 0.5131, 0.6982], ["B", 0.1529, 0.5079, 0.6183], ["O", 0.8189, 0.7656, 0.7497], ["B", 0.5143, 0.7843, 0.9552], ["B", 0.6647, 0.6118, 0.9534], ["Mg", 0.4897, 0.1627, 0.8871], ["O", 0.8302, 0.1478, 0.9672], ["O", 0.8994, 0.0635, 0.8623], ["O", 0.8244, 0.2034, 0.6093], ["B", 0.9901, 0.3682, 0.6532], ["B", 0.3972, 0.0212, 0.697], ["O", 0.8378, 0.8527, 0.648], ["B", 0.4917, 0.9648, 0.9353], ["B", 0.3078, 0.5194, 0.7244], ["O", 0.586, 0.0692, 0.8567], ["B", 0.0839, 0.176, 0.7814], ["Mg", 0.9548, 0.796, 0.8868], ["O", 0.5886, 0.1522, 0.8104], ["B", 0.2225, 0.2311, 0.949], ["O", 0.4158, 0.433, 0.656], ["Mg", 0.0418, 0.1866, 0.8953], ["B", 0.8215, 0.8821, 0.6743], ["O", 0.4324, 0.8203, 0.8419], ["B", 0.5524, 0.9287, 0.8545], ["Mg", 0.9128, 0.5936, 0.645], ["O", 0.0125, 0.654, 0.751], ["O", 0.6978, 0.0003, 0.8053], ["O", 0.1885, 0.2017, 0.9225], ["B", 0.317, 0.8242, 0.8305], ["B", 0.931, 0.842, 0.628], ["O", 0.8729, 0.0961, 0.9216], ["O", 0.6378, 0.8858, 0.8686], ["O", 0.523, 0.675, 0.6456], ["O", 0.0399, 0.8195, 0.6452], ["O", 0.1412, 0.8466, 0.9651], ["O", 0.2384, 0.1813, 0.7155], ["B", 0.85, 0.1813, 0.9388], ["B", 0.1426, 0.8957, 0.8365], ["O", 0.906, 0.4883, 0.7892], ["O", 0.0235, 0.519, 0.6066], ["O", 0.6802, 0.1148, 0.6835], ["B", 0.5326, 0.1365, 0.8371], ["O", 0.4919, 0.5021, 0.6092], ["B", 0.2412, 0.9073, 0.7903], ["O", 0.2504, 0.9248, 0.7631], ["O", 0.8974, 0.7004, 0.7907], ["O", 0.6222, 0.3598, 0.8973], ["O", 0.0341, 0.9394, 0.7164], ["O", 0.8516, 0.6953, 0.6116], ["O", 0.0657, 0.1812, 0.8069], ["O", 0.6479, 0.8333, 0.9683], ["O", 0.9344, 0.2247, 0.7124], ["O", 0.8259, 0.8779, 0.7947], ["O", 0.288, 0.6365, 0.6094], ["B", 0.8875, 0.3662, 0.7767], ["B", 0.4736, 0.5362, 0.6358], ["B", 0.2041, 0.2499, 0.7352], ["O", 0.4694, 0.0348, 0.916], ["Mg", 0.8533, 0.9404, 0.7287], ["O", 0.221, 0.8364, 0.8478], ["B", 0.7575, 0.9573, 0.7837], ["O", 0.8585, 0.37, 0.6466], ["B", 0.734, 0.4743, 0.8905], ["O", 0.1751, 0.8319, 0.6057], ["O", 0.1545, 0.3681, 0.8759], ["O", 0.797, 0.6533, 0.9675], ["O", 0.8461, 0.5902, 0.8841], ["O", 0.7613, 0.9916, 0.7573], ["O", 0.2993, 0.8226, 0.802], ["B", 0.1714, 0.8807, 0.632], ["O", 0.704, 0.3414, 0.9657], ["O", 0.6985, 0.3404, 0.6096], ["B", 0.6994, 0.1305, 0.8022], ["O", 0.5046, 0.1562, 0.7056], ["O", 0.5864, 0.5163, 0.6921], ["O", 0.2981, 0.63, 0.7337], ["O", 0.4447, 0.1756, 0.8479], ["O", 0.307, 0.1832, 0.9645], ["B", 0.7224, 0.6284, 0.6892], ["Mg", 0.962, 0.0013, 0.8284], ["B", 0.7923, 0.3008, 0.6212], ["O", 0.0392, 0.9009, 0.8517], ["B", 0.8755, 0.2916, 0.7276], ["O", 0.3573, 0.1612, 0.6081], ["O", 0.2979, 0.9881, 0.6429], ["O", 0.6483, 0.8469, 0.6092], ["B", 0.2818, 0.4659, 0.8809], ["O", 0.9652, 0.4788, 0.9658], ["O", 0.4964, 0.9892, 0.9647], ["B", 0.1746, 0.0305, 0.7122], ["O", 0.383, 0.6874, 0.9664], ["O", 0.408, 0.5665, 0.8856], ["O", 0.1174, 0.4906, 0.6483], ["Mg", 0.8393, 0.8979, 0.9329], ["O", 0.7471, 0.7721, 0.6938], ["O", 0.0974, 0.1551, 0.7554], ["B", 0.6451, 0.1894, 0.7029], ["O", 0.2562, 0.9706, 0.7028], ["B", 0.8356, 0.3775, 0.9536], ["B", 0.9117, 0.1608, 0.6862], ["Mg", 0.9413, 0.7302, 0.722], ["O", 0.842, 0.6158, 0.6854], ["O", 0.8207, 0.2386, 0.7905], ["O", 0.1689, 0.9497, 0.8093], ["Mg", 0.5802, 0.7263, 0.8987], ["O", 0.4795, 0.0223, 0.6089], ["O", 0.6708, 0.678, 0.9296], ["O", 0.9975, 0.9666, 0.61], ["O", 0.5342, 0.517, 0.9664], ["B", 0.0567, 0.8909, 0.9511], ["O", 0.7497, 0.2893, 0.7198], ["O", 0.9744, 0.2428, 0.6634], ["Mg", 0.2269, 0.7405, 0.7502], ["O", 0.8025, 0.8516, 0.8908], ["O", 0.0118, 0.865, 0.9249], ["O", 0.152, 0.3756, 0.6085], ["B", 0.7881, 0.9458, 0.8736], ["O", 0.8425, 0.3021, 0.9308], ["O", 0.9452, 0.3653, 0.7509], ["O", 0.2545, 0.3902, 0.7403], ["O", 0.5194, 0.8455, 0.9293], ["O", 0.4346, 0.9294, 0.6836], ["O", 0.6107, 0.9224, 0.6528], ["B", 0.3842, 0.0605, 0.62], ["B", 0.59, 0.8114, 0.6353], ["B", 0.5705, 0.9829, 0.6728], ["O", 0.8647, 0.0142, 0.6875], ["B", 0.9401, 0.6159, 0.7758], ["O", 0.1725, 0.3111, 0.9653], ["B", 0.4509, 0.4884, 0.683], ["B", 0.8463, 0.7796, 0.7771]]}, "structure_after_r2scan": {"lattice_angstrom": [[9.228, 5.328, 0.0], [-9.228, 5.328, 0.0], [0.0, 0.0, 47.673]], "sites_fractional": [["Si", 0.0024, 0.5052, 0.5728], ["Si", 0.1681, 0.8341, 0.5719], ["Si", 0.9997, 0.9943, 0.5764], ["Si", 0.1636, 0.3395, 0.5756], ["Si", 0.3248, 0.662, 0.5758], ["Si", 0.3374, 0.1691, 0.5744], ["Si", 0.4987, 0.5026, 0.5752], ["Si", 0.6627, 0.8351, 0.5755], ["Si", 0.4968, 0.0041, 0.5744], ["Si", 0.6711, 0.3347, 0.5749], ["Si", 0.8372, 0.6721, 0.5757], ["Si", 0.832, 0.1711, 0.5745], ["C", 0.1673, 0.6684, 0.5598], ["C", 0.333, 0.0029, 0.56], ["C", 0.166, 0.1688, 0.5646], ["C", 0.3331, 0.501, 0.5615], ["C", 0.4947, 0.8334, 0.5633], ["C", 0.5038, 0.3374, 0.5626], ["C", 0.6677, 0.6698, 0.5629], ["C", 0.8338, 0.002, 0.5636], ["C", 0.6651, 0.1669, 0.5611], ["C", 0.8334, 0.5039, 0.5621], ["C", 0.0004, 0.8337, 0.5606], ["C", 0.9976, 0.3347, 0.5607], ["Si", 0.1671, 0.6667, 0.5212], ["Si", 0.3335, 0.0005, 0.5213], ["Si", 0.1662, 0.167, 0.5231], ["Si", 0.3332, 0.5002, 0.5222], ["Si", 0.4982, 0.8327, 0.5227], ["Si", 0.501, 0.3341, 0.5224], ["Si", 0.667, 0.6672, 0.5226], ["Si", 0.8337, 0.0005, 0.5228], ["Si", 0.6662, 0.1666, 0.5218], ["Si", 0.8332, 0.501, 0.5222], ["Si", 0.9996, 0.8331, 0.5217], ["Si", 0.9996, 0.3333, 0.5217], ["C", 0.1667, 0.5, 0.5089], ["C", 0.3333, 0.8333, 0.5089], ["C", 0.1667, 1.0, 0.5089], ["C", 0.3333, 0.3333, 0.5089], ["C", 0.5, 0.6667, 0.5089], ["C", 0.5, 0.1667, 0.5089], ["C", 0.6667, 0.5, 0.5089], ["C", 0.8333, 0.8333, 0.5089], ["C", 0.6667, 1.0, 0.5089], ["C", 0.8333, 0.3333, 0.5089], ["C", 0.0, 0.6667, 0.5089], ["C", 0.0, 0.1667, 0.5089], ["Si", 0.1667, 0.5, 0.4692], ["Si", 0.3333, 0.8333, 0.4692], ["Si", 0.1667, 1.0, 0.4692], ["Si", 0.3333, 0.3333, 0.4692], ["Si", 0.5, 0.6667, 0.4692], ["Si", 0.5, 0.1667, 0.4692], ["Si", 0.6667, 0.5, 0.4692], ["Si", 0.8333, 0.8333, 0.4692], ["Si", 0.6667, 1.0, 0.4692], ["Si", 0.8333, 0.3333, 0.4692], ["Si", 0.0, 0.6667, 0.4692], ["Si", 0.0, 0.1667, 0.4692], ["C", 0.1667, 0.6667, 0.456], ["C", 0.3333, 0.0, 0.456], ["C", 0.1667, 0.1667, 0.456], ["C", 0.3333, 0.5, 0.456], ["C", 0.5, 0.8333, 0.456], ["C", 0.5, 0.3333, 0.456], ["C", 0.6667, 0.6667, 0.456], ["C", 0.8333, 0.0, 0.456], ["C", 0.6667, 0.1667, 0.456], ["C", 0.8333, 0.5, 0.456], ["C", 0.0, 0.8333, 0.456], ["C", 0.0, 0.3333, 0.456], ["Si", 0.1667, 0.6667, 0.4164], ["Si", 0.3333, 0.0, 0.4164], ["Si", 0.1667, 0.1667, 0.4164], ["Si", 0.3333, 0.5, 0.4164], ["Si", 0.5, 0.8333, 0.4164], ["Si", 0.5, 0.3333, 0.4164], ["Si", 0.6667, 0.6667, 0.4164], ["Si", 0.8333, 0.0, 0.4164], ["Si", 0.6667, 0.1667, 0.4164], ["Si", 0.8333, 0.5, 0.4164], ["Si", 0.0, 0.8333, 0.4164], ["Si", 0.0, 0.3333, 0.4164], ["C", 1.0, 0.5, 0.4033], ["C", 0.1667, 0.8333, 0.4033], ["C", 0.0, 0.0, 0.4033], ["C", 0.1667, 0.3333, 0.4033], ["C", 0.3333, 0.6667, 0.4033], ["C", 0.3333, 0.1667, 0.4033], ["C", 0.5, 0.5, 0.4033], ["C", 0.6667, 0.8333, 0.4033], ["C", 0.5, 1.0, 0.4033], ["C", 0.6667, 0.3333, 0.4033], ["C", 0.8333, 0.6667, 0.4033], ["C", 0.8333, 0.1667, 0.4033], ["Si", 1.0, 0.5, 0.3636], ["Si", 0.1667, 0.8333, 0.3636], ["Si", 0.0, 0.0, 0.3636], ["Si", 0.1667, 0.3333, 0.3636], ["Si", 0.3333, 0.6667, 0.3636], ["Si", 0.3333, 0.1667, 0.3636], ["Si", 0.5, 0.5, 0.3636], ["Si", 0.6667, 0.8333, 0.3636], ["Si", 0.5, 1.0, 0.3636], ["Si", 0.6667, 0.3333, 0.3636], ["Si", 0.8333, 0.6667, 0.3636], ["Si", 0.8333, 0.1667, 0.3636], ["C", 0.1667, 0.6667, 0.3503], ["C", 0.3333, 0.0, 0.3503], ["C", 0.1667, 0.1667, 0.3503], ["C", 0.3333, 0.5, 0.3503], ["C", 0.5, 0.8333, 0.3503], ["C", 0.5, 0.3333, 0.3503], ["C", 0.6667, 0.6667, 0.3503], ["C", 0.8333, 0.0, 0.3503], ["C", 0.6667, 0.1667, 0.3503], ["C", 0.8333, 0.5, 0.3503], ["C", 0.0, 0.8333, 0.3503], ["C", 0.0, 0.3333, 0.3503], ["H", 0.1667, 0.6667, 0.3279], ["H", 0.3333, 0.0, 0.3279], ["H", 0.1667, 0.1667, 0.3279], ["H", 0.3333, 0.5, 0.3279], ["H", 0.5, 0.8333, 0.3279], ["H", 0.5, 0.3333, 0.3279], ["H", 0.6667, 0.6667, 0.3279], ["H", 0.8333, 0.0, 0.3279], ["H", 0.6667, 0.1667, 0.3279], ["H", 0.8333, 0.5, 0.3279], ["H", 0.0, 0.8333, 0.3279], ["H", 0.0, 0.3333, 0.3279], ["Si", 0.9961, 0.4967, 0.9997], ["Si", 0.1638, 0.8338, 0.9994], ["Si", 0.9992, 0.9921, 0.0011], ["Si", 0.167, 0.3277, 0.9994], ["Si", 0.3402, 0.6667, 0.0], ["Si", 0.329, 0.1689, 0.9982], ["Si", 0.5051, 0.4997, 0.0002], ["Si", 0.6635, 0.8317, 0.0028], ["Si", 0.4989, 0.9988, 0.9984], ["Si", 0.6724, 0.3325, 0.9996], ["Si", 0.8274, 0.6621, 0.0018], ["Si", 0.8339, 0.1617, 0.0007], ["C", 0.1681, 0.6655, 0.0105], ["C", 0.3329, 0.0013, 0.0112], ["C", 0.1634, 0.162, 0.0137], ["C", 0.3344, 0.4968, 0.0123], ["C", 0.4987, 0.8351, 0.0144], ["C", 0.5018, 0.3304, 0.0118], ["C", 0.6648, 0.6663, 0.015], ["C", 0.8342, 0.9963, 0.0135], ["C", 0.6663, 0.1633, 0.0125], ["C", 0.8332, 0.4989, 0.0141], ["C", 0.9973, 0.827, 0.0142], ["C", 0.0012, 0.3319, 0.0125], ["Si", 0.1668, 0.6665, 0.052], ["Si", 0.3335, 0.0007, 0.0519], ["Si", 0.166, 0.1656, 0.0528], ["Si", 0.3336, 0.4993, 0.0524], ["Si", 0.4995, 0.834, 0.0533], ["Si", 0.5003, 0.3324, 0.0522], ["Si", 0.6661, 0.6664, 0.0537], ["Si", 0.8339, 0.9994, 0.0532], ["Si", 0.666, 0.1657, 0.0524], ["Si", 0.8332, 0.4997, 0.0531], ["Si", 0.9995, 0.8321, 0.0532], ["Si", 0.0004, 0.333, 0.0524], ["C", 0.1667, 0.5, 0.0659], ["C", 0.3333, 0.8333, 0.0659], ["C", 0.1667, 1.0, 0.0659], ["C", 0.3333, 0.3333, 0.0659], ["C", 0.5, 0.6667, 0.0659], ["C", 0.5, 0.1667, 0.0659], ["C", 0.6667, 0.5, 0.0659], ["C", 0.8333, 0.8333, 0.0659], ["C", 0.6667, 1.0, 0.0659], ["C", 0.8333, 0.3333, 0.0659], ["C", 0.0, 0.6667, 0.0659], ["C", 0.0, 0.1667, 0.0659], ["Si", 0.1667, 0.5, 0.1056], ["Si", 0.3333, 0.8333, 0.1056], ["Si", 0.1667, 1.0, 0.1056], ["Si", 0.3333, 0.3333, 0.1056], ["Si", 0.5, 0.6667, 0.1056], ["Si", 0.5, 0.1667, 0.1056], ["Si", 0.6667, 0.5, 0.1056], ["Si", 0.8333, 0.8333, 0.1056], ["Si", 0.6667, 1.0, 0.1056], ["Si", 0.8333, 0.3333, 0.1056], ["Si", 0.0, 0.6667, 0.1056], ["Si", 0.0, 0.1667, 0.1056], ["C", 0.1667, 0.6667, 0.1189], ["C", 0.3333, 0.0, 0.1189], ["C", 0.1667, 0.1667, 0.1189], ["C", 0.3333, 0.5, 0.1189], ["C", 0.5, 0.8333, 0.1189], ["C", 0.5, 0.3333, 0.1189], ["C", 0.6667, 0.6667, 0.1189], ["C", 0.8333, 0.0, 0.1189], ["C", 0.6667, 0.1667, 0.1189], ["C", 0.8333, 0.5, 0.1189], ["C", 0.0, 0.8333, 0.1189], ["C", 0.0, 0.3333, 0.1189], ["Si", 0.1667, 0.6667, 0.1585], ["Si", 0.3333, 0.0, 0.1585], ["Si", 0.1667, 0.1667, 0.1585], ["Si", 0.3333, 0.5, 0.1585], ["Si", 0.5, 0.8333, 0.1585], ["Si", 0.5, 0.3333, 0.1585], ["Si", 0.6667, 0.6667, 0.1585], ["Si", 0.8333, 0.0, 0.1585], ["Si", 0.6667, 0.1667, 0.1585], ["Si", 0.8333, 0.5, 0.1585], ["Si", 0.0, 0.8333, 0.1585], ["Si", 0.0, 0.3333, 0.1585], ["C", 1.0, 0.5, 0.1715], ["C", 0.1667, 0.8333, 0.1715], ["C", 0.0, 0.0, 0.1715], ["C", 0.1667, 0.3333, 0.1715], ["C", 0.3333, 0.6667, 0.1715], ["C", 0.3333, 0.1667, 0.1715], ["C", 0.5, 0.5, 0.1715], ["C", 0.6667, 0.8333, 0.1715], ["C", 0.5, 1.0, 0.1715], ["C", 0.6667, 0.3333, 0.1715], ["C", 0.8333, 0.6667, 0.1715], ["C", 0.8333, 0.1667, 0.1715], ["Si", 1.0, 0.5, 0.2113], ["Si", 0.1667, 0.8333, 0.2113], ["Si", 0.0, 0.0, 0.2113], ["Si", 0.1667, 0.3333, 0.2113], ["Si", 0.3333, 0.6667, 0.2113], ["Si", 0.3333, 0.1667, 0.2113], ["Si", 0.5, 0.5, 0.2113], ["Si", 0.6667, 0.8333, 0.2113], ["Si", 0.5, 1.0, 0.2113], ["Si", 0.6667, 0.3333, 0.2113], ["Si", 0.8333, 0.6667, 0.2113], ["Si", 0.8333, 0.1667, 0.2113], ["C", 0.1667, 0.6667, 0.2245], ["C", 0.3333, 0.0, 0.2245], ["C", 0.1667, 0.1667, 0.2245], ["C", 0.3333, 0.5, 0.2245], ["C", 0.5, 0.8333, 0.2245], ["C", 0.5, 0.3333, 0.2245], ["C", 0.6667, 0.6667, 0.2245], ["C", 0.8333, 0.0, 0.2245], ["C", 0.6667, 0.1667, 0.2245], ["C", 0.8333, 0.5, 0.2245], ["C", 0.0, 0.8333, 0.2245], ["C", 0.0, 0.3333, 0.2245], ["H", 0.1667, 0.6667, 0.2469], ["H", 0.3333, 0.0, 0.2469], ["H", 0.1667, 0.1667, 0.2469], ["H", 0.3333, 0.5, 0.2469], ["H", 0.5, 0.8333, 0.2469], ["H", 0.5, 0.3333, 0.2469], ["H", 0.6667, 0.6667, 0.2469], ["H", 0.8333, 0.0, 0.2469], ["H", 0.6667, 0.1667, 0.2469], ["H", 0.8333, 0.5, 0.2469], ["H", 0.0, 0.8333, 0.2469], ["H", 0.0, 0.3333, 0.2469], ["O", 0.9984, 0.9643, 0.9664], ["O", 0.4081, 0.5046, 0.7015], ["B", 0.1534, 0.502, 0.6185], ["O", 0.8502, 0.7409, 0.7495], ["B", 0.5135, 0.7837, 0.9552], ["B", 0.6676, 0.6107, 0.9537], ["Mg", 0.5323, 0.1694, 0.8834], ["O", 0.8326, 0.1436, 0.9672], ["O", 0.908, 0.0602, 0.8635], ["O", 0.8245, 0.1943, 0.6089], ["B", 0.9891, 0.3553, 0.6539], ["B", 0.4185, 0.0014, 0.7002], ["O", 0.837, 0.8326, 0.6475], ["B", 0.4995, 0.9683, 0.9345], ["B", 0.3585, 0.5112, 0.7279], ["O", 0.6166, 0.0666, 0.8556], ["B", 0.1747, 0.1685, 0.7891], ["Mg", 0.9861, 0.807, 0.886], ["O", 0.6298, 0.1302, 0.808], ["B", 0.225, 0.2338, 0.9492], ["O", 0.4418, 0.4294, 0.6566], ["Mg", 0.0443, 0.1885, 0.8961], ["B", 0.8421, 0.8695, 0.6742], ["O", 0.4521, 0.819, 0.8415], ["B", 0.5707, 0.9228, 0.8551], ["Mg", 0.9415, 0.5851, 0.6429], ["O", 0.0567, 0.6388, 0.7516], ["O", 0.7554, 0.9907, 0.807], ["O", 0.1927, 0.2073, 0.9225], ["B", 0.3334, 0.8173, 0.8304], ["B", 0.9331, 0.8297, 0.6269], ["O", 0.8721, 0.0887, 0.9215], ["O", 0.6491, 0.8761, 0.8701], ["O", 0.5307, 0.6698, 0.6461], ["O", 0.0455, 0.8124, 0.6447], ["O", 0.1462, 0.8459, 0.9653], ["O", 0.2755, 0.1746, 0.7174], ["B", 0.8512, 0.1756, 0.939], ["B", 0.1661, 0.9001, 0.8345], ["O", 0.969, 0.4836, 0.7917], ["O", 0.0216, 0.5152, 0.607], ["O", 0.7015, 0.0849, 0.6903], ["B", 0.5712, 0.1321, 0.8338], ["O", 0.4926, 0.4987, 0.6091], ["B", 0.2672, 0.8971, 0.789], ["O", 0.2892, 0.9128, 0.762], ["O", 0.9358, 0.682, 0.7905], ["O", 0.6683, 0.3692, 0.8909], ["O", 0.0657, 0.937, 0.7208], ["O", 0.8581, 0.6878, 0.6106], ["O", 0.1139, 0.1716, 0.811], ["O", 0.6468, 0.83, 0.9681], ["O", 0.967, 0.2066, 0.7145], ["O", 0.8645, 0.8597, 0.7937], ["O", 0.2867, 0.6307, 0.6096], ["B", 0.9442, 0.3555, 0.781], ["B", 0.4856, 0.5321, 0.6363], ["B", 0.2725, 0.2461, 0.7406], ["O", 0.4881, 0.0432, 0.9145], ["Mg", 0.8717, 0.911, 0.7281], ["O", 0.2442, 0.8427, 0.8471], ["B", 0.8, 0.941, 0.7836], ["O", 0.8562, 0.3525, 0.647], ["B", 0.7844, 0.4846, 0.8866], ["O", 0.1825, 0.8324, 0.6056], ["O", 0.1481, 0.3742, 0.8776], ["O", 0.7999, 0.6539, 0.9675], ["O", 0.8996, 0.6017, 0.8826], ["O", 0.7953, 0.9765, 0.7575], ["O", 0.3082, 0.7988, 0.802], ["B", 0.1782, 0.8786, 0.632], ["O", 0.7061, 0.339, 0.9654], ["O", 0.702, 0.3347, 0.6095], ["B", 0.7517, 0.1198, 0.804], ["O", 0.5264, 0.1199, 0.7141], ["O", 0.6269, 0.5048, 0.6898], ["O", 0.3523, 0.6234, 0.7377], ["O", 0.4872, 0.1795, 0.8428], ["O", 0.308, 0.1841, 0.9645], ["B", 0.7619, 0.62, 0.6898], ["Mg", 0.9639, 0.9985, 0.8292], ["B", 0.7913, 0.2897, 0.6212], ["O", 0.0623, 0.9077, 0.8492], ["B", 0.9072, 0.261, 0.7326], ["O", 0.3597, 0.1582, 0.6082], ["O", 0.3033, 0.9858, 0.6431], ["O", 0.6529, 0.8404, 0.6092], ["B", 0.2775, 0.4686, 0.882], ["O", 0.9673, 0.4771, 0.9655], ["O", 0.4977, 0.9906, 0.9639], ["B", 0.2053, 0.0236, 0.7149], ["O", 0.382, 0.6872, 0.9662], ["O", 0.4071, 0.5644, 0.8855], ["O", 0.1133, 0.4836, 0.6487], ["Mg", 0.8477, 0.8922, 0.9327], ["O", 0.7785, 0.7617, 0.6946], ["O", 0.2224, 0.1592, 0.7652], ["B", 0.6663, 0.1513, 0.7113], ["O", 0.2771, 0.9576, 0.7035], ["B", 0.8383, 0.3743, 0.9537], ["B", 0.9383, 0.1489, 0.6877], ["Mg", 0.9918, 0.7247, 0.7228], ["O", 0.8845, 0.6131, 0.6872], ["O", 0.8797, 0.2365, 0.7977], ["O", 0.2004, 0.9495, 0.807], ["Mg", 0.583, 0.7177, 0.8992], ["O", 0.4844, 0.022, 0.6088], ["O", 0.6751, 0.6752, 0.9294], ["O", 0.9966, 0.9586, 0.6099], ["O", 0.5369, 0.516, 0.9663], ["B", 0.0659, 0.8936, 0.9513], ["O", 0.7713, 0.2449, 0.7291], ["O", 0.9816, 0.2359, 0.6651], ["Mg", 0.2723, 0.7225, 0.7555], ["O", 0.8194, 0.8431, 0.8903], ["O", 0.0284, 0.8726, 0.9246], ["O", 0.1505, 0.3705, 0.6087], ["B", 0.8009, 0.9384, 0.8747], ["O", 0.8456, 0.2973, 0.9309], ["O", 0.9876, 0.34, 0.7548], ["O", 0.3081, 0.3841, 0.7442], ["O", 0.5203, 0.8443, 0.929], ["O", 0.4528, 0.9187, 0.683], ["O", 0.6365, 0.9194, 0.6538], ["B", 0.3889, 0.0592, 0.6202], ["B", 0.6045, 0.8065, 0.6358], ["B", 0.5928, 0.9689, 0.6753], ["O", 0.8992, 0.0037, 0.687], ["B", 0.987, 0.6022, 0.7766], ["O", 0.1742, 0.3124, 0.9654], ["B", 0.4893, 0.4807, 0.6835], ["B", 0.8828, 0.759, 0.7767]]}, "definitions": "The barrier for holes is the channel's valence edge less the insulator's, and that for electrons is the insulator's conduction edge less the channel's. By our own rule, the glass's valence edge passes over one filled level for every 20 anions, which in oxides usually puts it 0.2 to 0.7 eV under the highest, and with nitrogen can put it further. Its conduction edge passes over up to as many empty levels that are spread over fewer than ten atoms.", "notes_on_the_results": {"known_limit": "Against 12 measured cases on GaN and SiC, ten of this method's conduction edges were within about 0.8 eV, as often high as low. MgO's was about 3 eV too low, and that of an oxide of Al and Ti 1.5 eV too high. So a change in the barrier for electrons between insulators was no better than predicting none. "}, "run_times": ["r²SCAN and HSE06 on the channel's crystal (8 atoms): 8 s on 16 vCPUs (Intel Xeon).", "melt, quench and vibrations of the glass with PET-MAD, 6 runs (132 atoms): 3,527 to 3,620 s each on 4 vCPUs (AMD EPYC).", "r²SCAN relaxation of the glass in the DFT code, 6 runs (132 atoms): 134 to 739 s each on 16 vCPUs (AMD EPYC, Intel Xeon).", "levels of the glass in the DFT code, once with HSE06 and twice with dielectric-dependent PBE0, 6 runs (132 atoms): 233 to 580 s each on 16 vCPUs (AMD EPYC, Intel Xeon).", "melt and quench of the insulator on the channel with PET-MAD, 10 runs (300 atoms): 904 to 1,812 s each on 16 vCPUs (AMD EPYC, Intel Xeon).", "r²SCAN relaxation of the stack in the DFT code, 10 runs (396 atoms): 189 to 757 s each on 16 vCPUs (AMD EPYC, Intel Xeon)."]}